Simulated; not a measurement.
{"film": "amorphous Ga–Zn oxide (Ga:Zn = 5:1)", "defect": "one added H", "method": "Plane-wave PAW DFT in VASP 6.6.1, with the potentials In_d, Ga_d_GW, Zn, O and H, at 450 eV, in a periodic amorphous cell of about 72 metal atoms, made self-consistent at the one k-point (¼, ¼, ¼). Each run begins with a rough one in PBEsol, which in a charged cell gives a BRMIX warning, as it starts from neutral atoms. Every run is a single point at a structure that r²SCAN relaxed in our DFT code, in a cell that a learned potential had quenched. A defect's structure is a minimum from a search about one site. It needn't be the lowest there, nor its charge the stable one. The cell has one defect for about 100 O, and a uniform background cancels any charge. Its O are matched to the perfect film's by the least movement, which also names any vacant site, and a distance from the defect is from the nearest of that site and its H. r²SCAN and LAK are meta-GGAs, and HSE06 is a screened hybrid. A shift is a core electron's binding energy, as XPS sees it, less its element's mean in the perfect cell. An initial-state shift has no hole, and is that of the depth of r²SCAN's 1s level, for the metals too. A shift with the hole comes from the cost in total energy of taking an electron from one atom's O 1s, In 3d, Ga 2p or Zn 2p shell and out of the cell, while the valence electrons relax, without spin, and the atoms and the other core electrons are held. That cost less the 1s level's depth is set against its mean over eight O, or two atoms of that metal, drawn at random from the perfect cell, and the difference is added to the initial-state shift. A defect's cell is aligned with the perfect one on the levels of the half of the atoms that lie furthest from the defect. The atoms described are any hydroxyl's O, the nearest metal to any H on metal and, where electrons are trapped, the nearby metal or pair of metals whose spheres gain most s electrons in r²SCAN. Beside an H, those must also match the metals that hold the electrons in our DFT code. If that leaves no O or no metal, the most changed one is added, which is that within 4 Å whose 1s level the defect moves most, up or down. In, Ga and Zn count as bonded to O within 2.65, 2.35 and 2.5 Å, and to H within 2.45, 2.2 and 2.25, and H to O within 1.3.", "film's_making": "The film is modelled by 8 cubic, periodic and stoichiometric cells of 174 atoms, with no surface and no hydrogen of their own. A learned potential cooled each from a melt, at 10 K/ps from 1,900 to 700 K, at no pressure. r²SCAN relaxed the cells to zero pressure, though a cube keeps a shear stress of about 1 GPa, and aged them: it put a vacancy (neutral, and +2) or a proton at each O, or a hydride beside each metal atom, relaxed, undid that and relaxed again, and kept any form that was over 0.04 eV lower with no O–O or metal–metal bond. A wider search can still find lower ones. A sputtered or ALD film isn't made so, and its structure may differ.", "known_errors": "An initial-state shift can have the wrong sign beside a defect: in our first 450 or so defects, r²SCAN's hole added 0.4 to 1.0 eV at a hydroxyl, and took 0.3 to 1.0 eV from a metal with trapped electrons, 0.2 ± 0.1 from a hydride's metal and 0.1 ± 0.2 from an O beside a vacancy. Beside a charged defect that was alone, with no free carriers, the shifts would be roughly 0.2 eV higher for each positive charge and lower for each negative one, which can be 100% of them, and that isn't added. The few drawn atoms leave the zero of the shifts with a hole unsure by about 0.04 eV, or 8% of a shift of 0.5 eV. In five defects' cells, a cutoff of 600 eV or four k-points moved r²SCAN's shifts by at most 0.01 eV, or 2% of their mean size. Between gases, such shifts were within about 5% of those of PySCF with all electrons, though each metal had only two or three gases. No larger cell was tried, and no second code has repeated a film.", "lab_check": "Against hydroxyls' measured O 1s shifts in eight crystalline hydroxides and oxyhydroxides, r²SCAN's were 14% (0.16 eV) off on average, mostly too small, which passes our bar of 25%. LAK's and HSE06's were 12% off. In amorphous InGaZnO₄, ZnGa₂O₄ and ZnAl₂O₄, seven separations of O 1s from a metal's line, less the same in that metal's own oxide, were 92% (0.23 eV) off in r²SCAN, which misses that bar, though the sources themselves scatter by 0.1 to 0.3 eV. The shifts of metal–metal bonds in GaSe and InSe had the right sign and were 33% too small, but are too few for a test. No shift at a vacancy or a hydride was checked.", "series": "XPS shifts: added H atoms in amorphous Ga–Zn oxide (Ga:Zn = 5:1)", "cell": {"name": "cell 8, site 146", "atoms_with_no_defect": "Ga60 Zn12 O102", "side_Å": 12.8, "film's_density_g/cm³": 5.2}, "charge": "−1", "hydrogen_is": "a hydroxyl", "atoms_within_4_Å_of_the_defect_or_described_below,_by_their_numbers_in_this_cell,_xyz_in_Å": "H 174: 0.00 0.00 0.00; O 105: 0.22 -0.16 -0.93; O 112: 0.68 -1.19 1.31; Ga 46: 0.80 -2.13 -0.25; Ga 30: 0.08 1.64 -1.60; O 80: -1.47 1.69 -0.55; Zn 67: -0.96 -1.48 2.37; O 108: 2.95 0.22 0.39; Ga 34: -2.74 0.50 -1.21; Ga 33: 2.29 -0.55 2.09; O 148: 1.08 2.91 -0.51; O 79: -3.17 -0.30 0.47; O 146: -1.80 0.28 2.69; O 128: -0.80 -3.08 -0.68; O 110: 1.34 -2.29 -2.04; O 157: 1.29 0.97 -2.97; Zn 65: -1.40 3.16 0.58; Ga 29: 1.89 -0.81 -2.96; Zn 71: 2.93 2.15 -0.18; O 86: 0.48 2.37 3.18; Ga 17: -2.11 -0.74 -3.33", "about_this_form": ["This form is a minimum in r²SCAN, but not in HSE06. Relaxing it in HSE06 in our DFT code led to another structure, with a move of 1.1 Å and a formation energy about 0.2 eV lower. All values here, HSE06's included, are at r²SCAN's structure.", "Its H is bonded as at charge +1, and metals nearby trap the two further electrons. Except in Ga-rich films with no In, such forms nearly always lie over their site's form at +1 in HSE06, even with the Fermi level at the conduction edge."], "atoms": [{"line": "O 1s of atom 105", "is": "a hydroxyl's O", "neighbours_(and_how_many_O_each_metal_has)": "Ga at 1.92 Å (5 O), Ga at 2.17 Å (5 O); H at 0.970 Å", "from_the_defect_Å": 0.97, "in_the_perfect_film": "Ga at 1.79 Å (4 O), Ga at 1.79 Å (4 O)", "moved_from_there_Å": 2.25, "initial-state_shift_in_r²SCAN_eV": -0.64, "of_which_the_change_from_the_perfect_film_eV": -0.2, "shift_with_the_hole_eV": {"r²SCAN": -0.12, "LAK": -0.02, "HSE06": -0.14}}, {"line": "Ga 2p of atom 17", "is": "a metal with a share of the trapped electrons", "neighbours": "O at 1.86, 1.94 and 1.94 Å; nearest metal Ga at 2.54 Å", "from_the_defect_Å": 4.01, "in_the_perfect_film": "O at 1.79, 1.82, 1.86 and 1.87 Å; nearest metal Ga at 3.01 Å", "moved_from_there_Å": 0.44, "s_electrons_gained_in_r²SCAN": 0.09, "initial-state_shift_in_r²SCAN_eV": 0.12, "of_which_the_change_from_the_perfect_film_eV": 0.31, "shift_with_the_hole_eV": {"r²SCAN": -0.29, "LAK": -0.26, "HSE06": -0.3}}, {"line": "Ga 2p of atom 34", "is": "a metal with a share of the trapped electrons", "neighbours": "O at 1.86, 1.91 and 1.93 Å; nearest metal Ga at 2.54 Å", "from_the_defect_Å": 3.04, "in_the_perfect_film": "O at 1.79, 1.85, 1.87 and 1.88 Å; nearest metal Ga at 2.96 Å", "moved_from_there_Å": 0.38, "s_electrons_gained_in_r²SCAN": 0.07, "initial-state_shift_in_r²SCAN_eV": -0.1, "of_which_the_change_from_the_perfect_film_eV": 0.22, "shift_with_the_hole_eV": {"r²SCAN": -0.54, "LAK": -0.52, "HSE06": -0.57}}], "other_atoms_within_4_Å": {"columns": "the atom (and its neighbours), its distance from the defect in Å, its initial-state shift in r²SCAN, and the change in that from the perfect film, in eV", "rows": ["O 112 (Ga2Zn) 1.90 -0.72 -0.30", "Ga 46 (5 O, was 4 O) 2.29 -0.45 -0.05", "Ga 30 (5 O, was 4 O) 2.29 -0.27 -0.52", "O 80 (Ga2Zn) 2.31 -0.77 -0.54", "Zn 67 (4 O) 2.95 -0.36 -0.05", "O 108 (Ga2Zn) 2.98 -0.19 -0.06", "Ga 33 (5 O) 3.15 -0.24 -0.08", "O 148 (Ga2Zn) 3.15 0.21 0.15", "O 79 (Ga3) 3.21 -0.16 -0.09", "O 146 (Ga2Zn) 3.25 -0.29 0.12", "O 128 (Ga3) 3.26 -0.08 -0.12", "O 110 (Ga3) 3.35 -0.61 -0.25", "O 157 (Ga3) 3.38 0.11 -0.55", "Zn 65 (4 O) 3.50 0.46 0.03", "Ga 29 (4 O) 3.60 -0.06 -0.15", "Zn 71 (4 O) 3.64 0.40 0.13", "O 86 (Ga3) 3.99 0.15 -0.06"]}, "initial-state_shifts_in_r²SCAN_of_the_cell's_101_O_other_than_a_hydroxyl's": {"mean_change_from_the_perfect_film_of_the_10_within_4_Å_eV": -0.17, "greatest_eV": {"here": 0.91, "at_the_same_sites_in_the_perfect_film": 0.9}, "number_over_+0.8_eV": {"here": 2, "at_the_same_sites_in_the_perfect_film": 2}}, "rough_addition_to_the_shifts_beside_the_defect_if_it_were_alone,_with_no_background_or_free_carriers,_as_a_point_charge_in_the_film's_calculated_static_permittivity_eV": -0.24, "mean_seconds_for_one_hole_on_16_vCPUs,_with_the_last_two_starting_from_r²SCAN's_orbitals": {"the start in PBEsol": 301, "r²SCAN": 373, "LAK": 409, "HSE06": 3422}, "run_times": ["r²SCAN ground state, with core levels and field gradients, in VASP, 2 runs (174 to 175 atoms): 651 to 838 s each on 16 vCPUs (AMD EPYC, Intel Xeon).", "single points with a core hole in r²SCAN, then LAK, then HSE06, in VASP, 3 runs (175 atoms): 4,123 to 4,789 s each on 16 vCPUs (AMD EPYC).", "LAK ground state, with core levels and field gradients, in VASP (175 atoms): 763 s on 16 vCPUs (Intel Xeon).", "HSE06 ground state, with core levels and field gradients, in VASP (175 atoms): 2,132 s on 16 vCPUs (Intel Xeon)."]}